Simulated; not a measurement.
{"formula": "Na2Ga2GeS6", "space_group": "Fdd2", "property": "relaxed structure and ground state", "method": {"name": "PBE", "program": "dft", "in_general": "The crystal is relaxed with density functional theory in a plane-wave PAW code, using PBE, a GGA functional, with spin. DFT starts from a learned potential's guess (PET-MAD or PET-OMat) where that lies near the starting structure, and from the starting structure too where the guess goes far. A few collinear magnetic orders are tried wherever a moment survives, and the relaxation keeps the starting symmetry unless such an order lowers it. All this is at 0 K, for perfectly ordered crystals, without zero-point energy, spin–orbit coupling, a Hubbard U or long-range dispersion forces."}, "values": {"volume_Å3_per_atom": 24.65, "density_g_per_cm3": 2.76, "formation_energy_eV_per_atom": -0.825, "band_gap_eV": 2.57, "least_direct_gap_eV": 2.57, "magnetic_order": "none"}, "structure": {"cell": {"a": 12.655, "b": 22.98, "c": 7.458}, "sites": [["Na", "16b", 0.0843, 0.2058, 0], ["Ga", "16b", 0.1076, 0.1176, 0.5369], ["Ge", "8a", 0, 0, 0.2559], ["S", "16b", 0.051, 0.4257, 0.583], ["S", "16b", 0.0673, 0.3618, 0.0668], ["S", "16b", 0.1105, 0.2742, 0.6775]], "relaxed_in": "PBE", "starting_structure": "a measured one from the Crystallography Open Database", "before_relaxation": {"space_group": "Fdd2", "cell": {"a": 12.405, "b": 22.73, "c": 7.274}, "sites": [["Na", "16b", 0.0814, 0.2052, 0], ["Ga", "16b", 0.1151, 0.1153, 0.5307], ["Ge", "8a", 0, 0, 0.259], ["S", "16b", 0.0478, 0.4241, 0.5792], ["S", "16b", 0.0608, 0.3635, 0.0667], ["S", "16b", 0.1069, 0.2725, 0.6837]]}}, "measured": ["Measured at an unlisted temperature: a = 12.405 Å, b = 22.730 Å and c = 7.274 Å (Yohannan and Vidyasagar, Journal of Solid State Chemistry, 2016; COD 1561497). The relaxed volume is 5.8% larger. In the measured cell, the relaxed fractional coordinates put every atom within 0.12 Å of its measured place."], "notes_on_the_results": {"notes": ["Relaxed Na₂Ga₂GeS₆: space group Fdd2, 22 atoms in the primitive cell, 24.65 Å³ per atom, 2.76 g/cm³", "Neighbours: Na has 6 S (4 at 2.84 to 2.96 and 2 at 3.53 to 3.63 Å) [1 more S at 4.07 Å]. Ga has 4 S (1 at 2.27, 1 at 2.30 and 2 at 2.33 Å) [GaS₄ tetrahedron, angles 101 to 115°]. Ge has 4 S (2 at 2.23 and 2 at 2.25 Å) [GeS₄ tetrahedron]. S1 has 1 Ge at 2.23 Å, 1 Ga at 2.33 Å (Ge–S–Ga 102°) and 2 Na at 2.96 and 3.53 Å. S2 has 2 Ga at 2.27 and 2.30 Å (108° apart) and 1 Na at 2.84 Å. S3 has 1 Ge at 2.25 Å, 1 Ga at 2.33 Å (Ge–S–Ga 107°) and 2 Na at 2.84 and 2.89 Å. The shortest Ga–Ge distance is 3.54 Å, Ga–Ga 3.69 Å and Na–Ga 3.96 Å.", "Formation energy: −0.825 eV per atom, from bcc Na (space group Im-3m), α-Ga (space group Cmce), Ge (space group Fd-3m) and orthorhombic S₈ (space group Fddd).", "Magnetism: no moments survive from a start with parallel spins.", "Band gap (PBE): 2.57 eV, direct, at Γ."]}, "run_times": {"this_calculation": ["PBE single point, 2 runs (22 atoms): 18 s (21 k-points, spin-polarised) and 21 s (75 k-points) on 4 vCPUs (AMD EPYC).", "PBE relaxation (22 atoms, 21 k-points, 8 steps): 33 s on 4 vCPUs (AMD EPYC).", "PBE single point with band energies, 2 runs (22 atoms, 3×3×3 k-mesh): 13 s (bands at 4 k-points) and 26 s (bands at 27 k-points) on 4 vCPUs (AMD EPYC).", "Together these used 7.4 vCPU-minutes."]}}